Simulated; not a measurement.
{"formula": "Hf4Ti2C3Sb3", "space_group": "C2/c", "property": "Mössbauer parameters", "of": {"nucleus": "121Sb"}, "method": {"name": "r²SCAN", "program": "dft", "known_error": "In our tests its isomer shifts missed 16 measured ones by 0.5 mm/s on average, and its quadrupole couplings missed 83 measured ones of various elements, three of them Sb's, by 10% in the median."}, "notes": ["The parameters are for atoms at rest. Velocities are for the γ ray of 37.13 keV. The coupling is eQVzz, for the ground level's tabulated quadrupole moment Q of −543 mb (Stone, IAEA, INDC(NDS)-0833, 2021). A site's number counts its element's sites in the structure's order.", "The isomer shift is against InSb, from the density at the nucleus by a straight line that is fitted to the measured shifts of 16 sites. In our tests that line put InSb itself at +0.47 mm/s, and not at zero. How well it ranks similar crystals hasn't been tested.", "Spin–orbit coupling is left out, which can move the gradients at and beside Hf and Sb. In our tests it moved some heavy elements' by next to nothing, and Bi's in Bi₂Se₃ by over half."], "values": {"sites": {"Sb1": {"isomer_shift_mm_per_s": 0.3, "quadrupole_coupling_mm_per_s": 8.61, "Vzz_1e21_V_per_m2": -19.6, "asymmetry": 0.51, "Vzz_axis": "at 39° to its shortest bond (to Ti)"}, "Sb2": {"isomer_shift_mm_per_s": 0.34, "quadrupole_coupling_mm_per_s": 8.5, "Vzz_1e21_V_per_m2": -19.4, "asymmetry": 0.48, "Vzz_axis": "at 39° to its shortest bond (to Ti)"}}, "mean_isomer_shift_mm_per_s": 0.33}, "structure": {"cell": {"a": 10.098, "b": 5.822, "c": 13.944, "beta": 103.96}, "sites": [["Hf", "8f", 0.1126, 0.0842, 0.0878], ["Hf", "8f", 0.2212, 0.0829, 0.4122], ["Ti", "8f", 0.0557, 0.4175, 0.9191], ["C", "4c", 0.25, 0.25, 0], ["C", "8f", 0.0821, 0.2537, 0.5], ["Sb", "4e", 0, 0.9013, 0.25], ["Sb", "8f", 0.159, 0.4246, 0.2499]], "relaxed_in": "r²SCAN", "starting_structure": "a calculated one from the Open Quantum Materials Database"}, "ground_state": {"method": "r²SCAN", "program": "dft", "energy_above_hull_meV_per_atom": 40, "magnetic_order": "none"}, "notes_on_the_results": {"notes": ["By Löwdin's projections, Sb1's valence shell holds 1.58 s and 3.58 p electrons, of which the p orbital along the axis of Vzz holds 1.34 electrons, and the two across it 1.12 each on average; Sb2's valence shell holds 1.57 s and 3.58 p electrons, of which the p orbital along the axis of Vzz holds 1.34 electrons, and the two across it 1.12 each on average. These counts move charge from anions to cations, so they compare only between sites with like neighbours, and to about 0.03 electron. In our tests such counts followed large changes of a gradient, but not always those of about 10%. In a few test crystals an s electron was worth about −19 mm/s of shift, and a p electron +1."]}, "run_times": {"this_property": ["r²SCAN single point with electric field gradients, 2 runs (24 atoms): 69 s (243 k-points) and 1.9 min (484 k-points) on 16 vCPUs (Intel Xeon).", "r²SCAN single point (24 atoms, 243 k-points): 82 s on 16 vCPUs (Intel Xeon).", "Together these used 70 vCPU-minutes."]}}